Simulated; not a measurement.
{"formula": "CuFeF6", "space_group": "R-3", "property": "effective masses", "method": {"name": "r²SCAN+U without spin–orbit coupling or phonons, as the bare bands' conductivity masses, averaged over each edge's carriers at 300 K", "program": "The DFT code and BoltzTraP2 26.3.1"}, "notes": ["A carrier's mass is the harmonic mean over directions.", "The distance to the next band is the least at one k-point, among the states within 0.1 eV of the edge.", "A density-of-states mass is that of one band with both spins which would hold as many carriers.", "The moments are held in their order, which a real crystal may have lost at 300 K. Another order, even of nearly the same energy, can halve or double a heavy mass.", "These masses can depend strongly on the U, and with the same U two codes differed by a quarter in one of our tests. Real carriers in such a crystal may hop as small polarons, which are left out.", "Coordinates of k are in the reciprocal axes of the conventional cell.", "The remaining notes are on the crystal's structure and ground state.", "r²SCAN+U can choose the wrong magnetic order, or give one to a crystal that really has none."], "caution": "Some of these results are doubtful; see the notes after them.", "values": {"electron_mass_mₑ": 3.6, "electron_masses_by_direction_mₑ": {"in the ab plane": 4.7, "along c": 2.4}, "electron_density_of_states_mass_mₑ": 7.5, "effective_density_of_conduction_states_at_300_K_per_cm3": 5.2e+20, "conduction_bottom_at": "near k = (0.38, −0.37, 0.83)", "distance_to_the_next_conduction_band_of_its_spin_eV": 0.2, "distance_to_the_conduction_bottom_of_the_other_spin_eV": 2.1, "hole_mass_mₑ": 2.8, "hole_masses_by_direction_mₑ": {"in the ab plane": 2.6, "along c": 3.3}, "hole_density_of_states_mass_mₑ": 4.5, "effective_density_of_valence_states_at_300_K_per_cm3": 2.4e+20, "valence_top_at": "zone-boundary point k = (0.5, 0, 0.5)", "distance_to_the_next_valence_band_of_its_spin_eV": 0.09, "distance_to_the_valence_top_of_the_other_spin_eV": 0.25}, "structure": {"cell": {"a": 4.998, "c": 13.205}, "sites": [["Cu", "3a", 0, 0, 0], ["Fe", "3b", 0, 0, 0.5], ["F", "18f", 0.0036, 0.3873, 0.7494]], "relaxed_in": "r²SCAN+U (U = 2.5 eV on Fe)", "starting_structure": "a calculated one from the Alexandria database"}, "ground_state": {"method": "r²SCAN+U", "program": "dft", "energy_above_hull_meV_per_atom": 0, "magnetic_order": "ferrimagnetic"}, "notes_on_the_results": {"notes": ["HSE06 puts the conduction bottom at zone-boundary point k = (0, 0.5, 1), so the electrons' masses may differ from these.", "The gap of these bands, 1.75 eV, is well under HSE06's, 3.06, but HSE06 can overstate the gaps of such compounds, so either may be the nearer.", "The remaining notes are on the crystal's structure and ground state.", "The crystal has moments on Cu, which has no U, and in our tests on such compounds the gap in r²SCAN+U was typically a third of HSE06's."], "on_the_method": {"known_error": "We have no test on magnets or on bands as narrow as its electrons', whose masses depend strongly on the functional and the U, and whose real carriers often hop as small polarons."}}, "run_times": {"this_property": ["r²SCAN+U single point with band energies, 5 runs (8 atoms, 432 k-points, spin-polarised): from 11 s (bands at 125 k-points) to 14 s (bands at 303 k-points) on 16 vCPUs (AMD EPYC), summing to 60 s.", "r²SCAN+U single point with band energies (8 atoms, 432 k-points, bands at 1 k-point, spin-polarised): 13 s on 4 vCPUs (AMD EPYC).", "BoltzTraP2, band interpolation and Boltzmann transport (8 atoms, 6 bands, 662 irreducible k-points): 18 s on 4 vCPUs (AMD EPYC).", "Together these used 18 vCPU-minutes."]}}